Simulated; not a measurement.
{"series": "Guests put into the same voids of amorphous TiN, in which only the guest changes", "guest": "Na", "host": "amorphous TiN", "what": "One extra Na atom, put in turn into each cell's roomiest void and the roomiest that lies 4.5 Å or more from that, and the lowest way that was found out of the place in which it comes to rest. That can be the site of a host atom, which it has pushed away. These are single hops, often uphill or with neighbours moving too, and not a path across the film.", "method": "Plane-wave PAW DFT in our DFT code, in neutral cells at the host's own lattice, with a Gaussian smearing of 0.1 eV and no vibrational terms. r²SCAN relaxed the atoms to about 0.025 eV/Å, and ran climbing-image elastic bands to 0.06, at the one k-point (¼, ¼, ¼) and without the program's default test that a top has only one unstable direction. Its energies are single points with a search for lower electronic states, on a shifted 2×2×2 mesh, with a smooth cutoff centred on 510 eV, and are extrapolated to no smearing. PBEsol and RPBE have the same structures, scaled to the host's volume in that functional, with no relaxation or search of their own, so a very low barrier can come out negative. They start from r²SCAN's state, or for a foreign guest from V to Ni afresh, with a moment on it.", "search": "The learned potential PET-MAD-S 1.6 let the guest fall, up to six times, to any lower state that it found within 2 Å or behind a barrier under 0.3 eV. It then pulled it in up to 16 directions until it rested in a well 2 Å or more away, and relaxed up to six of those paths. r²SCAN ran up to four of the lowest. From r²SCAN's start, another learned potential then made bands to up to 32 points around the guest, and r²SCAN ran up to three of the lowest. Where r²SCAN met a lower start, both searches proposed again from there, for up to six rounds in all. r²SCAN's lowest band from the last start that moves the guest 1.8 Å or more is given, with any that ends in a well preferred. In 1 of the voids a like guest's result pointed to a much lower path or site, so its path, or its whole structure with this guest in its place, was tried too, with more rounds from any lower start. ", "definitions": "The solution energy is the cell's with the guest, less the host's and that of an atom of the guest's element. Where the host relaxed to a lower state once the guest was taken out, that state is the reference (host_settled_by_eV). The barrier is the path's top over its start, and the top over the element is the sum of those two. Any settling of the glass along the path counts in its top and end. Where the guest's resting place includes the chief moves of a still lower state, which the same cell reached once a guest was taken out in another run, that one is the reference (host_settled_in_another_run_by_eV). An element's reference is its crystal, relaxed in each functional: body-centred cubic Na. A rate is (kT/h) exp(−barrier/kT), with that prefactor assumed, for a guest that is already at the start. It ignores the hop back, and so is no rate of diffusion. Neighbours lie within 0.45 Å of the sum of the two covalent radii. Charges and volumes are Bader's, and are null where the program warned of unstable basins at or beside the guest, and for Be, whose charges proved erratic. Moments are Hirshfeld's, and in a host that is otherwise no magnet a small one on the cell alone may be an artefact. atoms_near lists those within 3.6 Å of the guest, by their x, y and z from it in Å. band is at the one k-point, and gives each image's distance of the guest from its start in Å, and its energy in eV. Of the other bands, an unfinished one was usually stopped as too high, so its top is no saddle, and one to no well ends under 0.05 eV below its top. band's_warnings are the program's own codes. estimated_change_at_a_relaxed_volume_eV comes from the pressures and the bulk modulus, and isn't included in any value.", "lab_check": "This missed its check. It rests on three loose measurements of Cu's activation energy, with a mark of 25% on average. The last probably includes the energy of solution, and our mean top over the element is 58% under it. We found no value that we could use for amorphous Ta–N, Ta–Si–N, Ti–Si–N, W–N or a carbide. In 32 scored cases in metallic glasses the same barrier was on average 53% off, and too low in all. So these single hops' barriers and rates shouldn't be taken for those of long-range diffusion. No solution energy was checked.", "known_errors": "Sites differ, so in nitrides and carbides a case's mean solution energy has a standard error of about 0.24 eV (34% of its typical size), and its mean barrier one of 0.23 eV (18%). In other hosts those are 0.16 eV (26%) and 0.18 eV (16%). A missed path leaves a barrier too high, and a missed site leaves a solution energy too high and usually its barrier too low. A settling of the glass that no run exposed counts as binding, and leaves a solution energy too low. The later rounds of the search lowered the first round's top by over 0.1 eV in 161 of 791 voids. In 5% of hops the motion across the top is chiefly the host's, so the barrier of the guest's own step may differ. In 15 cases, a search twice as hard from another seed moved 90 solution energies by a mean of 0.24 eV (31% of their mean size): 22 down and 14 up by over 0.1 eV, and at worst by 2.0. It moved 88 barriers by a mean of 0.29 eV (22% of their mean size): 22 down and 24 up by over 0.1 eV, and at worst by 2.5. It moved those 15 cases' mean barriers by a mean of 0.16 eV (12% of their mean size). Going from the one k-point to the mesh moved 1309 barriers of voids and vacancies by a mean of 0.05 eV (5% of their mean size), and a 3×3×3 mesh then moved 16 voids' barriers by a mean of 0.02 eV (1% of their mean size). VASP's r²SCAN, on the same structures, differed from 23 barriers by a mean of 0.005 eV (0.5% of their mean size). The test of a top's order left 13 voids' barriers unchanged, 12 of them in metallic glasses. Three more, in trial cells of nitrides, gave no comparison, as the repeat found a lower start. No larger cell was tried.", "the_host": {"cells": "2 periodic cells with no surface, chosen from four or five for a low energy and no strong Bragg peak, though so small a cell can be partly ordered or demixed. Learned potentials quenched them from the melt (PET-MAD-S 1.6 at about 700 and 2000 K/ps), with springs to keep hot anions from pairing. The learned PET-MAD-S 1.6 annealed each briefly and kept whichever of 340 or more local disturbances, swaps of unlike atoms among them, lowered it, and r²SCAN relaxed it to about zero stress. Such a glass can still settle further, and a deposited film can be more porous, less pure or crystalline.", "atoms_in_a_cell": {"N": 60, "Ti": 60}, "in_r²SCAN_without_spin": {"density_g_cm3": 4.77, "one_cell's_rough_bulk_modulus_GPa": 200, "states_at_the_Fermi_level_per_eV_and_atom": 0.4, "mean_Bader_charges_e": {"N": -1.73, "Ti": 1.73}}}, "over_the_voids": {"solution_energy_eV": {"count": 4, "mean": {"r²SCAN": 1.06, "PBEsol": 0.98, "RPBE": 1.25}, "r²SCAN's_range": [-0.11, 2.17], "r²SCAN's_standard_error": 0.51, "methods'_agreement_beyond_0.05_eV": {"on_each_member's_sign": {"agree": 3, "disagree": 1}, "on_each_pair's_order": {"agree": 6, "disagree": 0}}}, "barrier_eV": {"count": 4, "mean": {"r²SCAN": 1.67, "PBEsol": 1.72, "RPBE": 1.56}, "r²SCAN's_range": [0.58, 2.72], "r²SCAN's_standard_error": 0.46, "methods'_agreement_beyond_0.05_eV": {"on_each_member's_sign": {"agree": 4, "disagree": 0}, "on_each_pair's_order": {"agree": 6, "disagree": 0}}}, "top_over_the_element_eV": {"count": 4, "mean": {"r²SCAN": 2.72, "PBEsol": 2.7, "RPBE": 2.81}, "r²SCAN's_range": [2.55, 2.98], "r²SCAN's_standard_error": 0.1, "methods'_agreement_beyond_0.05_eV": {"on_each_member's_sign": {"agree": 4, "disagree": 0}, "on_each_pair's_order": {"agree": 5, "disagree": 1}}}}, "voids": [{"cell": 1, "doubts": ["Some of these results are doubtful; see the notes after them."], "solution_energy_eV": {"r²SCAN": 1.6, "PBEsol": 1.55, "RPBE": 1.73}, "barrier_eV": {"r²SCAN": 1.38, "PBEsol": 1.4, "RPBE": 1.35}, "top_over_the_element_eV": {"r²SCAN": 2.98, "PBEsol": 2.94, "RPBE": 3.08}, "end_over_start_eV": {"r²SCAN": 1.3, "PBEsol": 1.3, "RPBE": 1.36}, "log10_of_the_hop's_rate_per_s": {"100 °C": {"r²SCAN": -5.7, "PBEsol": -6.0, "RPBE": -5.4, "spread": 0.6}, "400 °C": {"r²SCAN": 2.8, "PBEsol": 2.7, "RPBE": 3.0, "spread": 0.3}}, "host_settled_by_eV": {"r²SCAN": 0.72}, "in_r²SCAN": {"start's_distance_from_the_void_Å": 0.7, "at_the_start": {"neighbours": {"N": {"count": 4, "shortest_Å": 2.12, "mean_Å": 2.26}, "Ti": {"count": 11, "shortest_Å": 2.44, "mean_Å": 3.04}}, "charge_e": 0.77, "volume_Å³": 6.7, "moment_μB": 0.0, "atoms_near": "N -0.23 -2.09 0.31; N 1.62 -0.16 -1.44; N -1.92 0.23 1.22; Ti -1.39 1.99 0.19; N -1.69 0.86 -1.57; Ti -1.80 -1.92 -0.94; Ti 1.17 -2.20 -1.28; Ti 1.50 1.43 2.00; Ti 1.73 1.96 -1.28; Ti 2.87 -0.52 0.24; Ti -1.48 -1.76 2.04; N -0.63 -1.79 -2.62; N 2.36 -0.46 2.17; Ti 1.35 -2.53 1.59; N -0.52 2.62 1.97; N 2.97 1.46 0.42; Ti -3.36 0.26 -0.28; Ti -1.38 1.04 2.92; N -0.34 3.27 -0.92; Ti 0.84 -0.21 -3.40"}, "host_atoms_displaced_over_1_Å_at_the_start": {"Ti": 1}, "rise_in_the_cell's_pressure_on_insertion_GPa": 1.83, "estimated_change_at_a_relaxed_volume_eV": {"solution_energy": -0.03, "barrier": -0.04}, "at_the_top": {"neighbours": {"N": {"count": 3, "shortest_Å": 2.22, "mean_Å": 2.24}, "Ti": {"count": 9, "shortest_Å": 2.39, "mean_Å": 2.88}}, "charge_e": 0.74, "volume_Å³": 7.1, "moment_μB": 0.0, "atoms_near": "N -0.94 1.21 1.61; N 1.58 1.50 0.45; N -1.13 -1.84 0.68; Ti 0.12 -2.16 -1.01; Ti 0.33 2.39 -0.74; Ti 1.07 0.89 2.33; N -1.33 -1.41 -2.16; Ti -1.64 -0.53 2.34; Ti -2.64 -1.20 -0.44; Ti 1.64 0.20 -2.44; Ti -2.48 1.59 0.39; N 1.61 -2.52 0.41; Ti 0.30 -2.53 1.81; N -2.94 0.64 -1.42; N 0.22 -0.88 3.21; Ti 3.36 0.44 0.23; N 2.76 -0.30 2.02; N 1.76 2.16 -2.15; N 1.47 -2.00 -2.54"}, "moving_most_across_the_top": "the guest", "at_the_end": {"neighbours": {"N": {"count": 5, "shortest_Å": 2.16, "mean_Å": 2.39}, "Ti": {"count": 11, "shortest_Å": 2.4, "mean_Å": 3.03}}, "charge_e": 0.76, "volume_Å³": 6.7, "moment_μB": 0.0}, "jump_Å": 3.6, "neighbours_left_behind": 10, "other_atoms_that_moved_over_1_Å": ["N 1.7"], "band": [[0.0, 0.0], [0.5, 0.14], [1.1, 0.46], [1.7, 0.74], [2.0, 1.21], [2.4, 1.43], [2.9, 1.46], [3.1, 1.44], [3.6, 1.39]], "other_bands'_tops_eV": ["4.88 (unfinished)"], "moved_with_spin": false, "rise_in_the_cell's_pressure_from_start_to_top_GPa": 0.59}, "notes_on_the_results": {"doubts": ["The host settled by 0.7 eV around this guest, so its cell is no longer quite the one that other guests met."]}}, {"cell": 1, "solution_energy_eV": {"r²SCAN": 2.17, "PBEsol": 2.2, "RPBE": 2.37}, "barrier_eV": {"r²SCAN": 0.58, "PBEsol": 0.56, "RPBE": 0.52}, "top_over_the_element_eV": {"r²SCAN": 2.75, "PBEsol": 2.76, "RPBE": 2.89}, "end_over_start_eV": {"r²SCAN": 0.16, "PBEsol": 0.01, "RPBE": 0.17}, "log10_of_the_hop's_rate_per_s": {"100 °C": {"r²SCAN": 5.1, "PBEsol": 5.4, "RPBE": 5.8, "spread": 0.7}, "400 °C": {"r²SCAN": 8.8, "PBEsol": 9.0, "RPBE": 9.2, "spread": 0.4}}, "in_r²SCAN": {"start's_distance_from_the_void_Å": 1.0, "at_the_start": {"neighbours": {"N": {"count": 6, "shortest_Å": 2.15, "mean_Å": 2.35}, "Ti": {"count": 9, "shortest_Å": 2.47, "mean_Å": 2.97}}, "charge_e": 0.8, "volume_Å³": 6.4, "moment_μB": 0.0, "atoms_near": "N 1.71 0.03 -1.29; N -1.81 0.02 1.25; N -1.46 0.52 -1.63; N -0.51 -2.24 -0.34; Ti -0.36 -0.76 2.32; N 0.52 2.24 0.90; Ti 0.20 0.39 -2.64; N 1.54 -0.48 2.18; Ti 2.33 1.19 0.97; Ti 1.01 -2.13 -1.60; Ti -1.37 2.01 1.51; Ti -1.85 -1.52 -1.90; Ti -3.11 0.55 -0.41; Ti -1.16 2.57 -1.52; N -0.13 -1.56 -3.19; N 0.64 2.39 -2.56"}, "host_atoms_displaced_over_1_Å_at_the_start": {"Ti": 1}, "rise_in_the_cell's_pressure_on_insertion_GPa": 1.75, "estimated_change_at_a_relaxed_volume_eV": {"solution_energy": -0.06, "barrier": -0.01}, "at_the_top": {"neighbours": {"N": {"count": 4, "shortest_Å": 2.14, "mean_Å": 2.2}, "Ti": {"count": 10, "shortest_Å": 2.54, "mean_Å": 3.01}}, "charge_e": 0.78, "volume_Å³": 6.4, "moment_μB": 0.0, "atoms_near": "N -1.30 -0.43 -1.64; N 0.78 1.53 1.30; N 1.84 -0.88 -0.98; N -1.28 -1.15 1.47; Ti -1.03 1.67 -1.62; Ti -0.39 0.42 2.52; Ti 0.44 -0.59 -2.52; Ti 0.25 -2.26 1.32; Ti 2.57 0.16 1.04; N -2.33 1.62 -0.07; N 0.84 1.43 -2.50; Ti -2.95 -0.37 -0.50; N 1.74 -1.35 2.32; N -0.34 -3.25 -0.24; Ti 1.75 2.79 0.02; Ti -1.64 -2.46 -1.85; Ti 2.76 0.88 -2.01"}, "moving_most_across_the_top": "Ti, 2.6 Å from the guest", "at_the_end": {"neighbours": {"N": {"count": 4, "shortest_Å": 2.17, "mean_Å": 2.31}, "Ti": {"count": 11, "shortest_Å": 2.56, "mean_Å": 3.16}}, "charge_e": 0.79, "volume_Å³": 7.0, "moment_μB": 0.0}, "jump_Å": 3.74, "neighbours_left_behind": 12, "other_atoms_that_moved_over_1_Å": ["Ti 2.0", "Ti 1.7"], "band": [[0.0, 0.0], [0.3, 0.08], [0.6, 0.21], [0.8, 0.5], [1.0, 0.55], [1.0, 0.39], [1.2, 0.17], [1.8, 0.27], [2.4, 0.45], [3.2, 0.3], [3.7, 0.09]], "other_bands'_tops_eV": ["0.96", "2.42", "0.89 (unfinished)", "0.96 (unfinished)"], "moved_with_spin": false, "rise_in_the_cell's_pressure_from_start_to_top_GPa": 0.09}}, {"cell": 2, "doubts": ["Some of these results are doubtful; see the notes after them."], "solution_energy_eV": {"r²SCAN": -0.11, "PBEsol": -0.19, "RPBE": 0.17}, "barrier_eV": {"r²SCAN": 2.72, "PBEsol": 2.58, "RPBE": 2.45}, "top_over_the_element_eV": {"r²SCAN": 2.61, "PBEsol": 2.4, "RPBE": 2.62}, "end_over_start_eV": {"r²SCAN": 1.93, "PBEsol": 1.89, "RPBE": 1.69}, "log10_of_the_hop's_rate_per_s": {"100 °C": {"r²SCAN": -23.9, "PBEsol": -22.0, "RPBE": -20.1, "spread": 3.8}, "400 °C": {"r²SCAN": -7.2, "PBEsol": -6.2, "RPBE": -5.2, "spread": 2.0}}, "host_settled_by_eV": {"r²SCAN": 0.32}, "in_r²SCAN": {"start's_distance_from_the_void_Å": 0.3, "at_the_start": {"neighbours": {"N": {"count": 3, "shortest_Å": 2.19, "mean_Å": 2.38}, "Ti": {"count": 11, "shortest_Å": 2.75, "mean_Å": 3.13}}, "charge_e": 0.81, "volume_Å³": 7.6, "moment_μB": 0.0, "cell's_moment_μB": 0.4, "atoms_near": "N 2.00 -0.18 -0.89; N -1.74 -1.68 -0.09; N 0.39 2.13 1.28; Ti -0.90 -2.05 1.59; N -0.56 -1.13 -2.53; Ti -1.89 1.98 -0.79; N -0.22 2.37 -1.71; N -1.52 -0.47 2.48; Ti -2.81 -0.14 0.97; Ti 1.10 2.78 -0.34; N 1.04 -2.26 1.85; Ti -2.47 -0.80 -1.76; Ti 3.04 0.70 0.52; Ti 1.35 -1.72 -2.30; Ti 2.49 -2.01 0.10; Ti -0.61 0.80 -3.06; Ti -1.01 1.65 2.65; N -2.51 1.76 1.20; N 0.84 -3.15 -0.84"}, "host_atoms_displaced_over_1_Å_at_the_start": {}, "rise_in_the_cell's_pressure_on_insertion_GPa": 0.92, "estimated_change_at_a_relaxed_volume_eV": {"solution_energy": -0.05, "barrier": -0.23}, "at_the_top": {"neighbours": {"N": {"count": 3, "shortest_Å": 2.09, "mean_Å": 2.2}, "Ti": {"count": 8, "shortest_Å": 2.58, "mean_Å": 3.03}}, "charge_e": 0.8, "volume_Å³": 7.5, "moment_μB": 0.0, "atoms_near": "N 1.53 -0.82 1.17; N -0.70 2.09 -0.22; N -1.01 -1.89 -0.80; Ti 0.82 -2.39 -0.53; Ti -1.75 1.03 -1.75; Ti 0.90 2.46 0.89; Ti -2.04 1.53 1.11; N -0.15 1.56 2.39; N 1.99 -1.25 -1.88; N 0.32 1.61 -2.62; Ti -2.87 -1.30 -0.01; Ti 3.09 -0.75 -0.13; N -3.31 0.65 -0.49; N -2.13 -2.11 1.65; Ti 2.45 0.34 2.51"}, "moving_most_across_the_top": "the guest", "at_the_end": {"neighbours": {"N": {"count": 5, "shortest_Å": 2.27, "mean_Å": 2.36}, "Ti": {"count": 9, "shortest_Å": 2.57, "mean_Å": 2.99}}, "charge_e": 0.8, "volume_Å³": 6.9, "moment_μB": 0.0}, "jump_Å": 3.27, "neighbours_left_behind": 9, "other_atoms_that_moved_over_1_Å": ["Ti 1.2", "Ti 1.2"], "band": [[0.0, 0.0], [0.0, 0.76], [0.1, 0.97], [0.1, 1.22], [0.4, 1.64], [0.8, 1.94], [1.9, 2.71], [2.8, 2.39], [3.0, 2.39], [3.2, 2.27], [3.3, 1.94]], "other_bands'_tops_eV": ["2.75", "3.13 (unfinished)", "3.13 (unfinished)", "4.60 (unfinished)"], "moved_with_spin": false, "rise_in_the_cell's_pressure_from_start_to_top_GPa": 1.96}, "notes_on_the_results": {"doubts": ["The host settled by 0.3 eV around this guest, so its cell is no longer quite the one that other guests met."]}}, {"cell": 2, "solution_energy_eV": {"r²SCAN": 0.56, "PBEsol": 0.34, "RPBE": 0.72}, "barrier_eV": {"r²SCAN": 1.99, "PBEsol": 2.34, "RPBE": 1.92}, "top_over_the_element_eV": {"r²SCAN": 2.55, "PBEsol": 2.69, "RPBE": 2.64}, "end_over_start_eV": {"r²SCAN": 1.3, "PBEsol": 1.52, "RPBE": 1.29}, "log10_of_the_hop's_rate_per_s": {"100 °C": {"r²SCAN": -14.1, "PBEsol": -18.7, "RPBE": -13.0, "spread": 5.7}, "400 °C": {"r²SCAN": -1.8, "PBEsol": -4.4, "RPBE": -1.2, "spread": 3.2}}, "host_settled_in_another_run_by_eV": {"r²SCAN": 0.33}, "in_r²SCAN": {"start's_distance_from_the_void_Å": 0.6, "at_the_start": {"neighbours": {"N": {"count": 6, "shortest_Å": 2.14, "mean_Å": 2.37}, "Ti": {"count": 10, "shortest_Å": 2.58, "mean_Å": 3.07}}, "charge_e": 0.82, "volume_Å³": 6.9, "moment_μB": 0.0, "atoms_near": "N 0.81 -1.91 0.55; N -0.31 2.04 -0.80; N -0.82 -0.45 2.19; N 1.41 1.13 1.69; N 2.19 0.29 -1.20; N -0.52 -1.16 -2.17; Ti -1.14 0.82 -2.17; Ti -0.85 -2.26 1.35; Ti 1.56 -0.91 2.18; Ti 0.82 2.66 0.62; Ti 2.44 -1.55 -0.46; Ti -1.98 2.55 0.15; Ti -0.09 1.28 3.00; Ti 3.06 1.01 0.57; Ti 1.27 -0.21 -3.08; N -0.75 2.71 1.84; N -2.90 1.24 -1.26"}, "host_atoms_displaced_over_1_Å_at_the_start": {"N": 1, "Ti": 1}, "rise_in_the_cell's_pressure_on_insertion_GPa": 2.4, "estimated_change_at_a_relaxed_volume_eV": {"solution_energy": -0.21, "barrier": -0.1}, "at_the_top": {"neighbours": {"N": {"count": 4, "shortest_Å": 2.11, "mean_Å": 2.25}, "Ti": {"count": 10, "shortest_Å": 2.75, "mean_Å": 3.01}}, "charge_e": 0.8, "volume_Å³": 7.0, "moment_μB": 0.0, "cell's_moment_μB": 0.3, "atoms_near": "N 2.02 -0.58 -0.08; N -1.96 -0.77 -0.54; N 0.83 0.81 1.95; N -0.98 2.11 -0.75; Ti -1.66 0.46 -2.15; Ti -2.31 1.41 0.53; Ti 1.75 -1.15 1.87; Ti 2.47 1.17 0.74; N 0.54 -2.59 1.03; Ti 0.23 2.66 0.97; Ti -1.57 -2.08 1.17; Ti 1.67 -2.26 -1.06; N -2.01 -0.12 2.27; N 1.77 2.65 -0.33; Ti 0.60 2.51 -2.05; Ti -1.78 -2.46 -1.62; Ti -0.81 1.24 3.18; N 0.02 -3.05 -1.83"}, "moving_most_across_the_top": "Ti, 2.8 Å from the guest", "at_the_end": {"neighbours": {"N": {"count": 5, "shortest_Å": 2.15, "mean_Å": 2.34}, "Ti": {"count": 11, "shortest_Å": 2.78, "mean_Å": 3.15}}, "charge_e": 0.81, "volume_Å³": 7.0, "moment_μB": 0.0}, "jump_Å": 3.8, "neighbours_left_behind": 12, "other_atoms_that_moved_over_1_Å": ["Ti 3.1"], "band": [[0.0, 0.0], [0.0, 0.18], [0.1, 0.33], [0.1, 0.75], [0.2, 0.62], [1.2, 1.16], [2.0, 1.67], [2.8, 1.76], [3.4, 2.0], [3.6, 1.32], [3.8, 1.21]], "other_bands'_tops_eV": ["2.08", "2.55 (unfinished)", "5.27 (unfinished)", "2.72 (unfinished)"], "moved_with_spin": false, "rise_in_the_cell's_pressure_from_start_to_top_GPa": 0.64}}], "run_times": ["a search for paths on the learned potential PET-MAD-S 1.6 (121 atoms): 1,623 s on 16 vCPUs (AMD EPYC).", "r²SCAN relaxations and elastic bands in our DFT code, for a guest in a void, 5 runs (121 atoms): 585 to 1,447 s each on 16 vCPUs (AMD EPYC, AMD EPYC 9755, Intel Xeon).", "searches for saddles and their ends with a learned potential, and not DFT, 6 runs (121 atoms): 23 to 89 s each on one shared H100.", "r²SCAN relaxations and elastic bands in our DFT code, for a guest in a void, 10 runs (121 atoms): 14 to 85 s each on one H100.", "searches for lower electronic states, and single points in r²SCAN, PBEsol and RPBE, in our DFT code, 5 runs (120 to 121 atoms): 40 to 115 s each on one H100.", "a search for paths on the learned potential PET-MAD-S 1.6, 3 runs (121 atoms): 1,858 to 2,688 s each on 4 vCPUs (AMD EPYC, AMD EPYC 9755).", "searches for lower electronic states, and single points in r²SCAN, PBEsol and RPBE, in our DFT code (121 atoms): 2,700 s on 16 vCPUs (Intel Xeon).", "r²SCAN relaxation of an element's crystal in our DFT code (1 atoms): 8 s on 8 vCPUs (AMD EPYC).", "PBEsol relaxation of an element's crystal in our DFT code (1 atoms): 6 s on 8 vCPUs (AMD EPYC).", "RPBE relaxation of an element's crystal in our DFT code (1 atoms): 7 s on 8 vCPUs (AMD EPYC).", "searches for lower electronic states, and single points in r²SCAN, PBEsol and RPBE, in our DFT code, 2 runs (120 atoms): 33 to 42 s each on one H200."]}